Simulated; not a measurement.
{"formula": "ScZr3Sb2", "space_group": "I4mm", "property": "plasma frequency and Fermi velocity", "method": {"name": "r²SCAN", "program": "The DFT code and BoltzTraP2 26.3.1", "known_error": "In our tests on 28 metals, its plasma frequencies missed the measured ones by 13% in the median and were mostly too high, most of all in the magnets Fe and FeSn, at 1.7 and 2.6 times the measured."}, "notes": ["BoltzTraP2 interpolated the bands from 351 irreducible k-points. The sums over the Fermi surface are at 300 K, without spin–orbit coupling. The plasma frequency is Drude's, unscreened. All electrons are taken to have one mean free path λ, which isn't calculated. Correlations that make electrons heavier are left out."], "structure": {"cell": {"a": 4.142, "c": 15.957}, "sites": [["Sc", "2a", 0, 0, 0], ["Zr", "2a", 0, 0, 0.3524], ["Zr", "4b", 0, 0.5, 0.1776], ["Sb", "2a", 0, 0, 0.5373], ["Sb", "2a", 0, 0, 0.8166]], "relaxed_in": "r²SCAN", "starting_structure": "a calculated one, made by putting other elements into a structure from the Materials Project or the Crystallography Open Database and relaxing it with the learned potential PET-OMat"}, "values": {"plasma_frequency_eV": 3.47, "rms_fermi_velocity_1e5_m_per_s": 3.26, "resistivity_times_mean_free_path_1e-16_ohm_m2": 15.1, "lowest_plasma_frequency_eV": 2.52, "highest_plasma_frequency_eV": 3.86, "resistivity_times_mean_free_path_along_best_axis_1e-16_ohm_m2": 12.6, "resistivity_times_mean_free_path_along_worst_axis_1e-16_ohm_m2": 25.3}, "ground_state": {"method": "r²SCAN", "program": "dft", "energy_above_hull_meV_per_atom": 3, "magnetic_order": "none"}, "notes_on_the_results": {"notes": ["The plasma frequency is 3.86 eV in the ab plane and 2.52 along c, with a root mean square of 3.47. On their own k-mesh, these sums have 0.99 states per eV and atom at the Fermi level.", "The resistivity times λ is 12.6 × 10⁻¹⁶ Ω m² in the ab plane and 25.3 along c, with a harmonic mean of 15.1."]}, "run_times": {"this_property": ["r²SCAN single point with band energies, 2 runs (6 atoms, 400 k-points): 19 s (bands at 60 k-points) and 31 s (bands at 161 k-points) on 4 vCPUs (AMD EPYC).", "r²SCAN single point with band energies, 3 runs (6 atoms, 400 k-points): from 13 s (bands at 320 k-points) to 18 s (bands at 351 k-points) on 16 vCPUs (AMD EPYC), summing to 47 s.", "BoltzTraP2, band interpolation and Boltzmann transport, 3 runs (6 atoms, 5 bands): from 3 s (60 irreducible k-points) to 4 s (351 irreducible k-points) on 4 vCPUs (Intel Xeon), summing to 10 s.", "Together these used 17 vCPU-minutes."]}}